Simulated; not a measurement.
{"material": "amorphous B₀.₉Al₀.₁N₁ on GaN", "family": "amorphous insulators on GaN and silicon carbide", "design": {"channel": "GaN", "host": "B", "guest": "Al", "share": 0.1, "nitrogen": 1}, "what": "one periodic stack of amorphous B₀.₉Al₀.₁N₁ and GaN(0001), with two interfaces", "formula": "Al8Ga120B75H18N209", "method": "Quenched from the melt with the learned potential PET-MAD, and partly relaxed in r²SCAN with the channel's inner planes held. The barriers use this stack's line-up, HSE06 edges for the channel, and dielectric-dependent PBE0 edges for the vibrating glass. The channel is two mirrored halves, whose backs are capped with hydrogen and face each other across a gap.", "check_against_measurements": {"summary": "Barriers for holes were compared with 18 photoemission values from three groups, mostly of simple oxides on GaN. A change of insulator within one group's values was 0.63 eV off, against 1.03 eV for predicting no change, but among the metal oxides alone it was hardly better than predicting no change. Barriers for electrons failed the same check (1.6 eV off, no better than no change), and oxynitrides, the interface's own dipole and the other properties are unchecked.", "properties": {"barrier for holes": {"bar": "missed, with an error in a change of 0.63 eV, where 0.5 was allowed and predicting no change gives 1.03", "least_change_taken_as_resolved": "0.65 eV"}}, "failed": {"barrier for electrons": "an error in a change of 1.63 eV, against a bar of 0.50 and 1.60 for predicting no change"}}, "known_limit": "Against 12 measured cases on GaN and SiC, ten of this method's conduction edges were within about 0.8 eV, as often high as low. MgO's was about 3 eV too low, and that of an oxide of Al and Ti 1.5 eV too high. So a change in the barrier for electrons between insulators was no better than predicting none.", "caveats": ["By our own rule, a cell is partly crystallised if its cations' strongest Bragg peak is over half a perfect crystal's. Glassy ones have 0.15 to 0.4 of it, and some lie between.", "The hybrid's gaps of these glasses can miss those of real films by about 2 eV either way. Silica's is 9.9 eV against a measured 8.9 (Afanas'ev and Stesmans, 2000), and MgO's barriers on GaN are 2.3 eV for holes and 0.1 for electrons, against a measured 1.2 and 2.8 (Supardan and colleagues, 2019)."], "quench_ps": 13.8, "partly_crystallised": false, "strongest_bragg_peak_of_the_cations": 0.16, "barriers_ev": {"electrons": null, "holes": null}, "r2scan_gap_at_one_k_point_ev": 0.061, "largest_force_left_ev_angstrom": 0.123, "structure_from_learned_potential": {"lattice_angstrom": [[9.567, 5.524, 0.0], [-9.567, 5.524, 0.0], [0.0, 0.0, 49.24]], "sites_fractional": [["Ga", 0.0035, 0.4954, 0.5667], ["Ga", 0.1737, 0.8331, 0.5702], ["Ga", 0.0111, 0.9963, 0.5721], ["Ga", 0.1611, 0.3293, 0.569], ["Ga", 0.3345, 0.6705, 0.5638], ["Ga", 0.3288, 0.1615, 0.5698], ["Ga", 0.486, 0.4897, 0.5717], ["Ga", 0.667, 0.8313, 0.5656], ["Ga", 0.5074, 0.0211, 0.5717], ["Ga", 0.6695, 0.3432, 0.5706], ["Ga", 0.8464, 0.6716, 0.5693], ["Ga", 0.8346, 0.1691, 0.563], ["N", 0.1684, 0.6667, 0.5552], ["N", 0.3379, 0.0001, 0.5564], ["N", 0.1628, 0.1652, 0.5562], ["N", 0.3324, 0.5017, 0.556], ["N", 0.5046, 0.8426, 0.5585], ["N", 0.4984, 0.3332, 0.5579], ["N", 0.6648, 0.6612, 0.5596], ["N", 0.8375, 0.9988, 0.5597], ["N", 0.6725, 0.1775, 0.5557], ["N", 0.8358, 0.5028, 0.556], ["N", 0.0074, 0.8356, 0.5558], ["N", 0.0004, 0.3286, 0.5535], ["Ga", 0.1656, 0.6674, 0.5156], ["Ga", 0.3335, 1.0, 0.517], ["Ga", 0.1661, 0.1661, 0.5169], ["Ga", 0.3332, 0.4987, 0.5161], ["Ga", 0.5005, 0.8362, 0.5163], ["Ga", 0.4995, 0.3328, 0.5174], ["Ga", 0.6663, 0.6636, 0.5172], ["Ga", 0.8362, 0.0, 0.5162], ["Ga", 0.6657, 0.1684, 0.516], ["Ga", 0.8328, 0.4998, 0.5166], ["Ga", 0.0015, 0.834, 0.5167], ["Ga", 0.0017, 0.3341, 0.5148], ["N", 0.0, 0.5, 0.5041], ["N", 0.1667, 0.8333, 0.5041], ["N", 0.0, 0.0, 0.5041], ["N", 0.1667, 0.3333, 0.5041], ["N", 0.3333, 0.6667, 0.5041], ["N", 0.3333, 0.1667, 0.5041], ["N", 0.5, 0.5, 0.5041], ["N", 0.6667, 0.8333, 0.5041], ["N", 0.5, 0.0, 0.5041], ["N", 0.6667, 0.3333, 0.5041], ["N", 0.8333, 0.6667, 0.5041], ["N", 0.8333, 0.1667, 0.5041], ["Ga", 0.0, 0.5, 0.4643], ["Ga", 0.1667, 0.8333, 0.4643], ["Ga", 0.0, 0.0, 0.4643], ["Ga", 0.1667, 0.3333, 0.4643], ["Ga", 0.3333, 0.6667, 0.4643], ["Ga", 0.3333, 0.1667, 0.4643], ["Ga", 0.5, 0.5, 0.4643], ["Ga", 0.6667, 0.8333, 0.4643], ["Ga", 0.5, 0.0, 0.4643], ["Ga", 0.6667, 0.3333, 0.4643], ["Ga", 0.8333, 0.6667, 0.4643], ["Ga", 0.8333, 0.1667, 0.4643], ["N", 0.1667, 0.6667, 0.4513], ["N", 0.3333, 1.0, 0.4513], ["N", 0.1667, 0.1667, 0.4513], ["N", 0.3333, 0.5, 0.4513], ["N", 0.5, 0.8333, 0.4513], ["N", 0.5, 0.3333, 0.4513], ["N", 0.6667, 0.6667, 0.4513], ["N", 0.8333, 1.0, 0.4513], ["N", 0.6667, 0.1667, 0.4513], ["N", 0.8333, 0.5, 0.4513], ["N", 0.0, 0.8333, 0.4513], ["N", 1.0, 0.3333, 0.4513], ["Ga", 0.1667, 0.6667, 0.4116], ["Ga", 0.3333, 1.0, 0.4116], ["Ga", 0.1667, 0.1667, 0.4116], ["Ga", 0.3333, 0.5, 0.4116], ["Ga", 0.5, 0.8333, 0.4116], ["Ga", 0.5, 0.3333, 0.4116], ["Ga", 0.6667, 0.6667, 0.4116], ["Ga", 0.8333, 1.0, 0.4116], ["Ga", 0.6667, 0.1667, 0.4116], ["Ga", 0.8333, 0.5, 0.4116], ["Ga", 0.0, 0.8333, 0.4116], ["Ga", 1.0, 0.3333, 0.4116], ["N", 0.0, 0.5, 0.3986], ["N", 0.1667, 0.8333, 0.3986], ["N", 0.0, 0.0, 0.3986], ["N", 0.1667, 0.3333, 0.3986], ["N", 0.3333, 0.6667, 0.3986], ["N", 0.3333, 0.1667, 0.3986], ["N", 0.5, 0.5, 0.3986], ["N", 0.6667, 0.8333, 0.3986], ["N", 0.5, 0.0, 0.3986], ["N", 0.6667, 0.3333, 0.3986], ["N", 0.8333, 0.6667, 0.3986], ["N", 0.8333, 0.1667, 0.3986], ["Ga", 0.0, 0.5, 0.3588], ["Ga", 0.1667, 0.8333, 0.3588], ["Ga", 0.0, 0.0, 0.3588], ["Ga", 0.1667, 0.3333, 0.3588], ["Ga", 0.3333, 0.6667, 0.3588], ["Ga", 0.3333, 0.1667, 0.3588], ["Ga", 0.5, 0.5, 0.3588], ["Ga", 0.6667, 0.8333, 0.3588], ["Ga", 0.5, 0.0, 0.3588], ["Ga", 0.6667, 0.3333, 0.3588], ["Ga", 0.8333, 0.6667, 0.3588], ["Ga", 0.8333, 0.1667, 0.3588], ["N", 0.1667, 0.6667, 0.3458], ["N", 0.3333, 1.0, 0.3458], ["N", 0.1667, 0.1667, 0.3458], ["N", 0.3333, 0.5, 0.3458], ["N", 0.5, 0.8333, 0.3458], ["N", 0.5, 0.3333, 0.3458], ["N", 0.6667, 0.6667, 0.3458], ["N", 0.8333, 1.0, 0.3458], ["N", 0.6667, 0.1667, 0.3458], ["N", 0.8333, 0.5, 0.3458], ["N", 0.0, 0.8333, 0.3458], ["N", 1.0, 0.3333, 0.3458], ["H", 0.3333, 1.0, 0.3251], ["H", 0.1667, 0.1667, 0.3251], ["H", 0.3333, 0.5, 0.3251], ["H", 0.5, 0.8333, 0.3251], ["H", 0.6667, 0.6667, 0.3251], ["H", 0.6667, 0.1667, 0.3251], ["H", 0.8333, 0.5, 0.3251], ["H", 0.0, 0.8333, 0.3251], ["H", 1.0, 0.3333, 0.3251], ["Ga", 0.0169, 0.5085, 0.9986], ["Ga", 0.168, 0.8317, 0.0034], ["Ga", 0.0082, 0.9997, 0.0021], ["Ga", 0.1681, 0.3292, 0.0051], ["Ga", 0.3159, 0.6572, 0.9994], ["Ga", 0.3402, 0.1578, 0.9963], ["Ga", 0.5085, 0.4916, 0.9994], ["Ga", 0.6572, 0.8214, 0.0041], ["Ga", 0.4987, 0.9883, 0.0011], ["Ga", 0.6692, 0.3232, 1.0], ["Ga", 0.8357, 0.6733, 0.0009], ["Ga", 0.8274, 0.1584, 0.9944], ["N", 0.1655, 0.6679, 0.0168], ["N", 0.3377, 0.9977, 0.014], ["N", 0.176, 0.1673, 0.0129], ["N", 0.3376, 0.4979, 0.0104], ["N", 0.4893, 0.8191, 0.0146], ["N", 0.5004, 0.3231, 0.0123], ["N", 0.6666, 0.661, 0.0154], ["N", 0.8319, 0.9961, 0.0106], ["N", 0.6681, 0.1567, 0.0125], ["N", 0.841, 0.5023, 0.0105], ["N", 0.001, 0.8319, 0.0152], ["N", 0.9981, 0.329, 0.0102], ["Ga", 0.1666, 0.667, 0.0547], ["Ga", 0.3344, 0.0005, 0.0531], ["Ga", 0.1691, 0.1659, 0.0533], ["Ga", 0.3361, 0.502, 0.0527], ["Ga", 0.4977, 0.8319, 0.0537], ["Ga", 0.4994, 0.331, 0.0522], ["Ga", 0.6669, 0.6656, 0.0541], ["Ga", 0.8333, 0.0009, 0.0522], ["Ga", 0.6669, 0.1652, 0.0524], ["Ga", 0.835, 0.501, 0.0518], ["Ga", 0.9998, 0.8322, 0.054], ["Ga", 0.9977, 0.3328, 0.0523], ["N", 0.0, 0.5, 0.0657], ["N", 0.1667, 0.8333, 0.0657], ["N", 0.0, 0.0, 0.0657], ["N", 0.1667, 0.3333, 0.0657], ["N", 0.3333, 0.6667, 0.0657], ["N", 0.3333, 0.1667, 0.0657], ["N", 0.5, 0.5, 0.0657], ["N", 0.6667, 0.8333, 0.0657], ["N", 0.5, 0.0, 0.0657], ["N", 0.6667, 0.3333, 0.0657], ["N", 0.8333, 0.6667, 0.0657], ["N", 0.8333, 0.1667, 0.0657], ["Ga", 0.0, 0.5, 0.1055], ["Ga", 0.1667, 0.8333, 0.1055], ["Ga", 0.0, 0.0, 0.1055], ["Ga", 0.1667, 0.3333, 0.1055], ["Ga", 0.3333, 0.6667, 0.1055], ["Ga", 0.3333, 0.1667, 0.1055], ["Ga", 0.5, 0.5, 0.1055], ["Ga", 0.6667, 0.8333, 0.1055], ["Ga", 0.5, 0.0, 0.1055], ["Ga", 0.6667, 0.3333, 0.1055], ["Ga", 0.8333, 0.6667, 0.1055], ["Ga", 0.8333, 0.1667, 0.1055], ["N", 0.1667, 0.6667, 0.1185], ["N", 0.3333, 1.0, 0.1185], ["N", 0.1667, 0.1667, 0.1185], ["N", 0.3333, 0.5, 0.1185], ["N", 0.5, 0.8333, 0.1185], ["N", 0.5, 0.3333, 0.1185], ["N", 0.6667, 0.6667, 0.1185], ["N", 0.8333, 1.0, 0.1185], ["N", 0.6667, 0.1667, 0.1185], ["N", 0.8333, 0.5, 0.1185], ["N", 0.0, 0.8333, 0.1185], ["N", 1.0, 0.3333, 0.1185], ["Ga", 0.1667, 0.6667, 0.1582], ["Ga", 0.3333, 1.0, 0.1582], ["Ga", 0.1667, 0.1667, 0.1582], ["Ga", 0.3333, 0.5, 0.1582], ["Ga", 0.5, 0.8333, 0.1582], ["Ga", 0.5, 0.3333, 0.1582], ["Ga", 0.6667, 0.6667, 0.1582], ["Ga", 0.8333, 1.0, 0.1582], ["Ga", 0.6667, 0.1667, 0.1582], ["Ga", 0.8333, 0.5, 0.1582], ["Ga", 0.0, 0.8333, 0.1582], ["Ga", 1.0, 0.3333, 0.1582], ["N", 0.0, 0.5, 0.1712], ["N", 0.1667, 0.8333, 0.1712], ["N", 0.0, 0.0, 0.1712], ["N", 0.1667, 0.3333, 0.1712], ["N", 0.3333, 0.6667, 0.1712], ["N", 0.3333, 0.1667, 0.1712], ["N", 0.5, 0.5, 0.1712], ["N", 0.6667, 0.8333, 0.1712], ["N", 0.5, 0.0, 0.1712], ["N", 0.6667, 0.3333, 0.1712], ["N", 0.8333, 0.6667, 0.1712], ["N", 0.8333, 0.1667, 0.1712], ["Ga", 0.0, 0.5, 0.211], ["Ga", 0.1667, 0.8333, 0.211], ["Ga", 0.0, 0.0, 0.211], ["Ga", 0.1667, 0.3333, 0.211], ["Ga", 0.3333, 0.6667, 0.211], ["Ga", 0.3333, 0.1667, 0.211], ["Ga", 0.5, 0.5, 0.211], ["Ga", 0.6667, 0.8333, 0.211], ["Ga", 0.5, 0.0, 0.211], ["Ga", 0.6667, 0.3333, 0.211], ["Ga", 0.8333, 0.6667, 0.211], ["Ga", 0.8333, 0.1667, 0.211], ["N", 0.1667, 0.6667, 0.224], ["N", 0.3333, 1.0, 0.224], ["N", 0.1667, 0.1667, 0.224], ["N", 0.3333, 0.5, 0.224], ["N", 0.5, 0.8333, 0.224], ["N", 0.5, 0.3333, 0.224], ["N", 0.6667, 0.6667, 0.224], ["N", 0.8333, 1.0, 0.224], ["N", 0.6667, 0.1667, 0.224], ["N", 0.8333, 0.5, 0.224], ["N", 0.0, 0.8333, 0.224], ["N", 1.0, 0.3333, 0.224], ["H", 0.3333, 1.0, 0.2447], ["H", 0.1667, 0.1667, 0.2447], ["H", 0.3333, 0.5, 0.2447], ["H", 0.5, 0.8333, 0.2447], ["H", 0.6667, 0.6667, 0.2447], ["H", 0.6667, 0.1667, 0.2447], ["H", 0.8333, 0.5, 0.2447], ["H", 0.0, 0.8333, 0.2447], ["H", 1.0, 0.3333, 0.2447], ["B", 0.6556, 0.6705, 0.9617], ["N", 0.4575, 0.8493, 0.863], ["B", 0.7976, 0.0966, 0.6376], ["Al", 0.3441, 0.1851, 0.8418], ["N", 0.1406, 0.863, 0.7863], ["B", 0.1085, 0.351, 0.6696], ["N", 0.0496, 0.2163, 0.681], ["B", 0.2893, 0.8751, 0.6247], ["N", 0.582, 0.7484, 0.9649], ["B", 0.164, 0.8791, 0.6648], ["N", 0.9294, 0.6402, 0.7635], ["N", 0.299, 0.9491, 0.65], ["B", 0.9367, 0.1218, 0.8837], ["B", 0.3197, 0.4353, 0.9191], ["N", 0.0457, 0.3976, 0.6488], ["N", 0.9215, 0.9771, 0.8854], ["N", 0.1686, 0.8206, 0.608], ["B", 0.2653, 0.3585, 0.8163], ["Al", 0.5696, 0.4117, 0.8434], ["Al", 0.3746, 0.9745, 0.9441], ["N", 0.6025, 0.5216, 0.9644], ["B", 0.2134, 0.8004, 0.9071], ["B", 0.8998, 0.4603, 0.8239], ["B", 0.1554, 0.7113, 0.9534], ["N", 0.8387, 0.3588, 0.9219], ["N", 0.9852, 0.3197, 0.7207], ["N", 0.6872, 0.3603, 0.6115], ["B", 0.8521, 0.1082, 0.9334], ["B", 0.6476, 0.6969, 0.843], ["N", 0.8474, 0.4542, 0.7216], ["N", 0.8951, 0.6852, 0.6084], ["B", 0.4012, 0.7158, 0.6261], ["N", 0.7336, 0.102, 0.7527], ["B", 0.9136, 0.9561, 0.6264], ["N", 0.8949, 0.5436, 0.8458], ["B", 0.1678, 0.0869, 0.6203], ["N", 0.5372, 0.1317, 0.6718], ["B", 0.8376, 0.639, 0.8482], ["B", 0.6709, 0.2324, 0.6863], ["B", 0.9762, 0.3226, 0.852], ["B", 0.6231, 0.9635, 0.7458], ["B", 0.4234, 0.8872, 0.8853], ["N", 0.6483, 0.564, 0.6241], ["B", 0.403, 0.6125, 0.7485], ["N", 0.5416, 0.9362, 0.7717], ["B", 0.2487, 0.7753, 0.6826], ["N", 0.2796, 0.5844, 0.6313], ["B", 0.4272, 0.3178, 0.8904], ["N", 0.7163, 0.5498, 0.7291], ["N", 0.5858, 0.2997, 0.8196], ["B", 0.8918, 0.3595, 0.7098], ["N", 0.0462, 0.9895, 0.9645], ["B", 0.0246, 0.0058, 0.7277], ["N", 0.9145, 0.7725, 0.864], ["B", 0.5359, 0.2684, 0.6716], ["N", 0.1669, 0.5953, 0.9676], ["N", 0.1387, 0.2298, 0.8175], ["N", 0.1855, 0.8557, 0.693], ["N", 0.6878, 0.3283, 0.9619], ["N", 0.0014, 0.2041, 0.8594], ["B", 0.4994, 0.1683, 0.8058], ["N", 0.035, 0.7808, 0.6509], ["B", 0.4971, 0.8732, 0.7021], ["N", 0.6202, 0.3268, 0.6958], ["B", 0.1359, 0.8443, 0.7204], ["N", 0.0098, 0.2697, 0.7823], ["N", 0.4894, 0.9284, 0.9625], ["B", 0.2758, 0.4675, 0.6163], ["Al", 0.3512, 0.282, 0.6319], ["B", 0.4588, 0.7708, 0.8411], ["B", 0.0496, 0.3991, 0.6174], ["N", 0.8127, 0.1744, 0.955], ["N", 0.2881, 0.5632, 0.729], ["N", 0.9325, 0.376, 0.875], ["N", 0.8873, 0.172, 0.9058], ["B", 0.023, 0.3887, 0.7955], ["B", 0.1685, 0.9741, 0.9606], ["N", 0.1742, 0.1579, 0.6458], ["N", 0.8893, 0.7813, 0.9148], ["N", 0.9854, 0.4592, 0.603], ["B", 0.8856, 0.3571, 0.6571], ["N", 0.8091, 0.5554, 0.9392], ["N", 0.2334, 0.4761, 0.6782], ["N", 0.3663, 0.9124, 0.9078], ["N", 0.4096, 0.8478, 0.6201], ["B", 0.7157, 0.4392, 0.7122], ["B", 0.691, 0.4602, 0.9557], ["N", 0.1475, 0.3612, 0.6059], ["N", 0.0609, 0.9127, 0.7279], ["N", 0.391, 0.3835, 0.8315], ["N", 0.785, 0.8242, 0.6252], ["B", 0.8508, 0.5642, 0.7401], ["B", 0.0131, 0.1738, 0.801], ["B", 0.016, 0.6385, 0.6594], ["B", 0.3393, 0.6309, 0.7999], ["B", 0.2445, 0.9655, 0.7984], ["B", 0.2039, 0.5784, 0.9382], ["B", 0.4244, 0.9921, 0.6681], ["N", 0.2983, 0.5029, 0.8127], ["N", 0.3117, 0.0873, 0.9593], ["B", 0.858, 0.865, 0.8641], ["N", 0.4088, 0.7662, 0.8131], ["B", 0.0081, 0.2104, 0.7086], ["N", 0.9127, 0.577, 0.8948], ["Al", 0.9215, 0.1996, 0.7503], ["B", 0.4076, 0.5246, 0.8323], ["N", 0.0559, 0.5145, 0.7789], ["N", 0.8966, 0.5044, 0.6543], ["B", 0.9367, 0.531, 0.7794], ["N", 0.8177, 0.2847, 0.6843], ["B", 0.1839, 0.5494, 0.6554], ["B", 0.0383, 0.8041, 0.6202], ["N", 0.0328, 0.9627, 0.6121], ["N", 0.7564, 0.8491, 0.8437], ["B", 0.4492, 0.8167, 0.7853], ["B", 0.8825, 0.909, 0.9124], ["N", 0.361, 0.6756, 0.7711], ["B", 0.9068, 0.9135, 0.9556], ["N", 0.5041, 0.6593, 0.8434], ["N", 0.8135, 0.7578, 0.9625], ["B", 0.7792, 0.6918, 0.6207], ["N", 0.8538, 0.9739, 0.9351], ["N", 0.9007, 0.0362, 0.8059], ["B", 0.89, 0.3042, 0.9011], ["B", 0.6818, 0.2229, 0.6191], ["N", 0.5812, 0.8888, 0.7213], ["B", 0.922, 0.5022, 0.872], ["B", 0.9582, 0.7301, 0.8935], ["B", 0.5484, 0.9715, 0.621], ["B", 0.049, 0.1445, 0.6562], ["B", 0.8235, 0.9442, 0.8231], ["N", 0.1626, 0.8348, 0.9634], ["N", 0.518, 0.5957, 0.7471], ["N", 0.1725, 0.6811, 0.9257], ["N", 0.9881, 0.1061, 0.7284], ["Al", 0.8728, 0.5103, 0.6185], ["N", 0.1704, 0.1044, 0.856], ["N", 0.1531, 0.6504, 0.6687], ["N", 0.5308, 0.7104, 0.6248], ["Al", 0.1878, 0.623, 0.7524], ["N", 0.9805, 0.387, 0.8255], ["B", 0.6176, 0.4171, 0.6292], ["N", 0.4785, 0.2762, 0.8703], ["B", 0.7769, 0.2843, 0.9474], ["N", 0.7919, 0.2278, 0.6358], ["N", 0.3773, 0.3667, 0.9085], ["N", 0.6958, 0.5977, 0.8423], ["N", 0.4035, 0.4589, 0.6119], ["N", 0.9181, 0.0743, 0.6402], ["Al", 0.0918, 0.9506, 0.875], ["N", 0.5687, 0.0948, 0.6079], ["N", 0.6686, 0.967, 0.6312], ["B", 0.6883, 0.3229, 0.7992], ["B", 0.0752, 0.77, 0.7639], ["B", 0.616, 0.5761, 0.7385], ["N", 0.2942, 0.1501, 0.6059], ["N", 0.4083, 0.8627, 0.6817], ["B", 0.2617, 0.5125, 0.7042], ["B", 0.6345, 0.0874, 0.7733], ["N", 0.3534, 0.0784, 0.812], ["N", 0.8244, 0.4404, 0.7979], ["N", 0.1599, 0.7646, 0.741], ["B", 0.6621, 0.8344, 0.6291], ["N", 0.2612, 0.5013, 0.9291], ["B", 0.527, 0.579, 0.6225], ["B", 0.8426, 0.6968, 0.9382], ["N", 0.1174, 0.8281, 0.8941], ["B", 0.5361, 0.8377, 0.9602], ["B", 0.1016, 0.1735, 0.8454], ["N", 0.5146, 0.339, 0.6496], ["B", 0.856, 0.4965, 0.9186], ["N", 0.6061, 0.1839, 0.786]]}, "structure_after_r2scan": {"lattice_angstrom": [[9.567, 5.524, 0.0], [-9.567, 5.524, 0.0], [0.0, 0.0, 49.24]], "sites_fractional": [["Ga", 0.0008, 0.4955, 0.568], ["Ga", 0.1678, 0.8342, 0.571], ["Ga", 0.0059, 0.0005, 0.5703], ["Ga", 0.1585, 0.3294, 0.57], ["Ga", 0.333, 0.6724, 0.5658], ["Ga", 0.3247, 0.1622, 0.5708], ["Ga", 0.482, 0.4888, 0.5725], ["Ga", 0.6662, 0.8311, 0.5681], ["Ga", 0.5035, 0.0206, 0.5719], ["Ga", 0.6662, 0.3434, 0.5713], ["Ga", 0.8447, 0.6718, 0.5698], ["Ga", 0.8324, 0.1715, 0.5642], ["N", 0.1661, 0.6673, 0.556], ["N", 0.3333, 0.9997, 0.5567], ["N", 0.1625, 0.1687, 0.5554], ["N", 0.33, 0.5029, 0.5565], ["N", 0.5038, 0.8432, 0.5586], ["N", 0.4956, 0.3333, 0.558], ["N", 0.6627, 0.6609, 0.5596], ["N", 0.832, 0.9998, 0.5581], ["N", 0.6696, 0.1785, 0.556], ["N", 0.8334, 0.5025, 0.5562], ["N", 0.0037, 0.8358, 0.5556], ["N", 0.999, 0.3301, 0.5538], ["Ga", 0.1658, 0.6674, 0.5165], ["Ga", 0.3328, 0.9999, 0.5176], ["Ga", 0.1664, 0.167, 0.5169], ["Ga", 0.3329, 0.4992, 0.5168], ["Ga", 0.5009, 0.8361, 0.5171], ["Ga", 0.499, 0.3329, 0.5179], ["Ga", 0.666, 0.6641, 0.5179], ["Ga", 0.8348, 0.9998, 0.5167], ["Ga", 0.6658, 0.1686, 0.5165], ["Ga", 0.8326, 0.4998, 0.5171], ["Ga", 0.001, 0.8336, 0.5169], ["Ga", 0.0015, 0.3339, 0.5154], ["N", 0.0, 0.5, 0.5041], ["N", 0.1667, 0.8333, 0.5041], ["N", 0.0, 0.0, 0.5041], ["N", 0.1667, 0.3333, 0.5041], ["N", 0.3333, 0.6667, 0.5041], ["N", 0.3333, 0.1667, 0.5041], ["N", 0.5, 0.5, 0.5041], ["N", 0.6667, 0.8333, 0.5041], ["N", 0.5, 0.0, 0.5041], ["N", 0.6667, 0.3333, 0.5041], ["N", 0.8333, 0.6667, 0.5041], ["N", 0.8333, 0.1667, 0.5041], ["Ga", 0.0, 0.5, 0.4643], ["Ga", 0.1667, 0.8333, 0.4643], ["Ga", 0.0, 0.0, 0.4643], ["Ga", 0.1667, 0.3333, 0.4643], ["Ga", 0.3333, 0.6667, 0.4643], ["Ga", 0.3333, 0.1667, 0.4643], ["Ga", 0.5, 0.5, 0.4643], ["Ga", 0.6667, 0.8333, 0.4643], ["Ga", 0.5, 0.0, 0.4643], ["Ga", 0.6667, 0.3333, 0.4643], ["Ga", 0.8333, 0.6667, 0.4643], ["Ga", 0.8333, 0.1667, 0.4643], ["N", 0.1667, 0.6667, 0.4513], ["N", 0.3333, 1.0, 0.4513], ["N", 0.1667, 0.1667, 0.4513], ["N", 0.3333, 0.5, 0.4513], ["N", 0.5, 0.8333, 0.4513], ["N", 0.5, 0.3333, 0.4513], ["N", 0.6667, 0.6667, 0.4513], ["N", 0.8333, 1.0, 0.4513], ["N", 0.6667, 0.1667, 0.4513], ["N", 0.8333, 0.5, 0.4513], ["N", 0.0, 0.8333, 0.4513], ["N", 1.0, 0.3333, 0.4513], ["Ga", 0.1667, 0.6667, 0.4116], ["Ga", 0.3333, 1.0, 0.4116], ["Ga", 0.1667, 0.1667, 0.4116], ["Ga", 0.3333, 0.5, 0.4116], ["Ga", 0.5, 0.8333, 0.4116], ["Ga", 0.5, 0.3333, 0.4116], ["Ga", 0.6667, 0.6667, 0.4116], ["Ga", 0.8333, 1.0, 0.4116], ["Ga", 0.6667, 0.1667, 0.4116], ["Ga", 0.8333, 0.5, 0.4116], ["Ga", 0.0, 0.8333, 0.4116], ["Ga", 1.0, 0.3333, 0.4116], ["N", 0.0, 0.5, 0.3986], ["N", 0.1667, 0.8333, 0.3986], ["N", 0.0, 0.0, 0.3986], ["N", 0.1667, 0.3333, 0.3986], ["N", 0.3333, 0.6667, 0.3986], ["N", 0.3333, 0.1667, 0.3986], ["N", 0.5, 0.5, 0.3986], ["N", 0.6667, 0.8333, 0.3986], ["N", 0.5, 0.0, 0.3986], ["N", 0.6667, 0.3333, 0.3986], ["N", 0.8333, 0.6667, 0.3986], ["N", 0.8333, 0.1667, 0.3986], ["Ga", 0.0, 0.5, 0.3588], ["Ga", 0.1667, 0.8333, 0.3588], ["Ga", 0.0, 0.0, 0.3588], ["Ga", 0.1667, 0.3333, 0.3588], ["Ga", 0.3333, 0.6667, 0.3588], ["Ga", 0.3333, 0.1667, 0.3588], ["Ga", 0.5, 0.5, 0.3588], ["Ga", 0.6667, 0.8333, 0.3588], ["Ga", 0.5, 0.0, 0.3588], ["Ga", 0.6667, 0.3333, 0.3588], ["Ga", 0.8333, 0.6667, 0.3588], ["Ga", 0.8333, 0.1667, 0.3588], ["N", 0.1667, 0.6667, 0.3458], ["N", 0.3333, 1.0, 0.3458], ["N", 0.1667, 0.1667, 0.3458], ["N", 0.3333, 0.5, 0.3458], ["N", 0.5, 0.8333, 0.3458], ["N", 0.5, 0.3333, 0.3458], ["N", 0.6667, 0.6667, 0.3458], ["N", 0.8333, 1.0, 0.3458], ["N", 0.6667, 0.1667, 0.3458], ["N", 0.8333, 0.5, 0.3458], ["N", 0.0, 0.8333, 0.3458], ["N", 1.0, 0.3333, 0.3458], ["H", 0.3333, 1.0, 0.3251], ["H", 0.1667, 0.1667, 0.3251], ["H", 0.3333, 0.5, 0.3251], ["H", 0.5, 0.8333, 0.3251], ["H", 0.6667, 0.6667, 0.3251], ["H", 0.6667, 0.1667, 0.3251], ["H", 0.8333, 0.5, 0.3251], ["H", 0.0, 0.8333, 0.3251], ["H", 1.0, 0.3333, 0.3251], ["Ga", 0.0152, 0.51, 0.9985], ["Ga", 0.1687, 0.8336, 0.0026], ["Ga", 0.008, 0.0017, 0.0017], ["Ga", 0.1668, 0.3303, 0.0042], ["Ga", 0.314, 0.6581, 0.9989], ["Ga", 0.34, 0.1605, 0.9961], ["Ga", 0.5069, 0.4931, 0.999], ["Ga", 0.6563, 0.8229, 0.0036], ["Ga", 0.4984, 0.9902, 0.0007], ["Ga", 0.668, 0.3251, 0.0001], ["Ga", 0.8354, 0.6763, 0.0003], ["Ga", 0.8265, 0.1603, 0.9945], ["N", 0.1656, 0.6706, 0.0168], ["N", 0.3378, 0.9993, 0.014], ["N", 0.1756, 0.1692, 0.013], ["N", 0.3362, 0.4992, 0.0106], ["N", 0.489, 0.8211, 0.0146], ["N", 0.4996, 0.3257, 0.0125], ["N", 0.6658, 0.6628, 0.0154], ["N", 0.8318, 0.9973, 0.0108], ["N", 0.6672, 0.1583, 0.0128], ["N", 0.8404, 0.505, 0.0109], ["N", 0.0018, 0.8337, 0.0149], ["N", 0.9975, 0.3303, 0.0107], ["Ga", 0.1667, 0.6675, 0.0545], ["Ga", 0.3344, 0.0004, 0.0528], ["Ga", 0.1691, 0.1664, 0.053], ["Ga", 0.3357, 0.502, 0.0523], ["Ga", 0.4975, 0.832, 0.0534], ["Ga", 0.4992, 0.3313, 0.0521], ["Ga", 0.667, 0.6659, 0.0538], ["Ga", 0.8332, 0.001, 0.0519], ["Ga", 0.6667, 0.1652, 0.0523], ["Ga", 0.8352, 0.5018, 0.0516], ["Ga", 0.9999, 0.8322, 0.0536], ["Ga", 0.9976, 0.3328, 0.052], ["N", 0.0, 0.5, 0.0657], ["N", 0.1667, 0.8333, 0.0657], ["N", 0.0, 0.0, 0.0657], ["N", 0.1667, 0.3333, 0.0657], ["N", 0.3333, 0.6667, 0.0657], ["N", 0.3333, 0.1667, 0.0657], ["N", 0.5, 0.5, 0.0657], ["N", 0.6667, 0.8333, 0.0657], ["N", 0.5, 0.0, 0.0657], ["N", 0.6667, 0.3333, 0.0657], ["N", 0.8333, 0.6667, 0.0657], ["N", 0.8333, 0.1667, 0.0657], ["Ga", 0.0, 0.5, 0.1055], ["Ga", 0.1667, 0.8333, 0.1055], ["Ga", 0.0, 0.0, 0.1055], ["Ga", 0.1667, 0.3333, 0.1055], ["Ga", 0.3333, 0.6667, 0.1055], ["Ga", 0.3333, 0.1667, 0.1055], ["Ga", 0.5, 0.5, 0.1055], ["Ga", 0.6667, 0.8333, 0.1055], ["Ga", 0.5, 0.0, 0.1055], ["Ga", 0.6667, 0.3333, 0.1055], ["Ga", 0.8333, 0.6667, 0.1055], ["Ga", 0.8333, 0.1667, 0.1055], ["N", 0.1667, 0.6667, 0.1185], ["N", 0.3333, 1.0, 0.1185], ["N", 0.1667, 0.1667, 0.1185], ["N", 0.3333, 0.5, 0.1185], ["N", 0.5, 0.8333, 0.1185], ["N", 0.5, 0.3333, 0.1185], ["N", 0.6667, 0.6667, 0.1185], ["N", 0.8333, 1.0, 0.1185], ["N", 0.6667, 0.1667, 0.1185], ["N", 0.8333, 0.5, 0.1185], ["N", 0.0, 0.8333, 0.1185], ["N", 1.0, 0.3333, 0.1185], ["Ga", 0.1667, 0.6667, 0.1582], ["Ga", 0.3333, 1.0, 0.1582], ["Ga", 0.1667, 0.1667, 0.1582], ["Ga", 0.3333, 0.5, 0.1582], ["Ga", 0.5, 0.8333, 0.1582], ["Ga", 0.5, 0.3333, 0.1582], ["Ga", 0.6667, 0.6667, 0.1582], ["Ga", 0.8333, 1.0, 0.1582], ["Ga", 0.6667, 0.1667, 0.1582], ["Ga", 0.8333, 0.5, 0.1582], ["Ga", 0.0, 0.8333, 0.1582], ["Ga", 1.0, 0.3333, 0.1582], ["N", 0.0, 0.5, 0.1712], ["N", 0.1667, 0.8333, 0.1712], ["N", 0.0, 0.0, 0.1712], ["N", 0.1667, 0.3333, 0.1712], ["N", 0.3333, 0.6667, 0.1712], ["N", 0.3333, 0.1667, 0.1712], ["N", 0.5, 0.5, 0.1712], ["N", 0.6667, 0.8333, 0.1712], ["N", 0.5, 0.0, 0.1712], ["N", 0.6667, 0.3333, 0.1712], ["N", 0.8333, 0.6667, 0.1712], ["N", 0.8333, 0.1667, 0.1712], ["Ga", 0.0, 0.5, 0.211], ["Ga", 0.1667, 0.8333, 0.211], ["Ga", 0.0, 0.0, 0.211], ["Ga", 0.1667, 0.3333, 0.211], ["Ga", 0.3333, 0.6667, 0.211], ["Ga", 0.3333, 0.1667, 0.211], ["Ga", 0.5, 0.5, 0.211], ["Ga", 0.6667, 0.8333, 0.211], ["Ga", 0.5, 0.0, 0.211], ["Ga", 0.6667, 0.3333, 0.211], ["Ga", 0.8333, 0.6667, 0.211], ["Ga", 0.8333, 0.1667, 0.211], ["N", 0.1667, 0.6667, 0.224], ["N", 0.3333, 1.0, 0.224], ["N", 0.1667, 0.1667, 0.224], ["N", 0.3333, 0.5, 0.224], ["N", 0.5, 0.8333, 0.224], ["N", 0.5, 0.3333, 0.224], ["N", 0.6667, 0.6667, 0.224], ["N", 0.8333, 1.0, 0.224], ["N", 0.6667, 0.1667, 0.224], ["N", 0.8333, 0.5, 0.224], ["N", 0.0, 0.8333, 0.224], ["N", 1.0, 0.3333, 0.224], ["H", 0.3333, 1.0, 0.2447], ["H", 0.1667, 0.1667, 0.2447], ["H", 0.3333, 0.5, 0.2447], ["H", 0.5, 0.8333, 0.2447], ["H", 0.6667, 0.6667, 0.2447], ["H", 0.6667, 0.1667, 0.2447], ["H", 0.8333, 0.5, 0.2447], ["H", 0.0, 0.8333, 0.2447], ["H", 1.0, 0.3333, 0.2447], ["B", 0.6556, 0.6741, 0.9615], ["N", 0.4486, 0.8528, 0.863], ["B", 0.7831, 0.0915, 0.6387], ["Al", 0.3152, 0.1842, 0.841], ["N", 0.118, 0.8591, 0.7864], ["B", 0.0972, 0.3447, 0.6708], ["N", 0.0393, 0.2113, 0.6823], ["B", 0.2791, 0.8725, 0.6258], ["N", 0.5803, 0.7505, 0.9649], ["B", 0.1523, 0.8736, 0.6654], ["N", 0.9066, 0.6353, 0.7638], ["N", 0.2859, 0.9441, 0.6506], ["B", 0.9069, 0.1097, 0.8832], ["B", 0.2779, 0.4018, 0.9207], ["N", 0.034, 0.3911, 0.6496], ["N", 0.8869, 0.9661, 0.8852], ["N", 0.1566, 0.8156, 0.6087], ["B", 0.2426, 0.3597, 0.8177], ["Al", 0.5439, 0.4033, 0.8455], ["Al", 0.3685, 0.9719, 0.9437], ["N", 0.6005, 0.5249, 0.9645], ["B", 0.2006, 0.7901, 0.9065], ["B", 0.8753, 0.4526, 0.8243], ["B", 0.1495, 0.7095, 0.9528], ["N", 0.8288, 0.3568, 0.9225], ["N", 0.973, 0.3198, 0.7212], ["N", 0.6754, 0.3564, 0.6118], ["B", 0.8447, 0.1076, 0.9335], ["B", 0.6284, 0.6926, 0.844], ["N", 0.8288, 0.4495, 0.7223], ["N", 0.8866, 0.6783, 0.6089], ["B", 0.3897, 0.7122, 0.6266], ["N", 0.7105, 0.1087, 0.752], ["B", 0.9008, 0.963, 0.6242], ["N", 0.8702, 0.5338, 0.8465], ["B", 0.152, 0.0961, 0.6188], ["N", 0.5239, 0.1245, 0.6719], ["B", 0.8137, 0.6288, 0.8496], ["B", 0.6545, 0.2243, 0.687], ["B", 0.9493, 0.3119, 0.8515], ["B", 0.6035, 0.9666, 0.7463], ["B", 0.4131, 0.8876, 0.8853], ["N", 0.6402, 0.564, 0.6244], ["B", 0.3846, 0.6149, 0.7487], ["N", 0.5206, 0.9401, 0.772], ["B", 0.2361, 0.7694, 0.6839], ["N", 0.2702, 0.581, 0.6325], ["B", 0.3909, 0.2938, 0.8915], ["N", 0.6917, 0.5392, 0.73], ["N", 0.5627, 0.2989, 0.8203], ["B", 0.876, 0.3561, 0.7107], ["N", 0.0455, 0.9929, 0.9644], ["B", 0.997, 0.9969, 0.7276], ["N", 0.8989, 0.7666, 0.8641], ["B", 0.5231, 0.2618, 0.672], ["N", 0.157, 0.5937, 0.9682], ["N", 0.1176, 0.2293, 0.8184], ["N", 0.1723, 0.8509, 0.6936], ["N", 0.6815, 0.3287, 0.9624], ["N", 0.9705, 0.1905, 0.8589], ["B", 0.4757, 0.1713, 0.8052], ["N", 0.0221, 0.7699, 0.652], ["B", 0.4839, 0.869, 0.703], ["N", 0.6009, 0.317, 0.6967], ["B", 0.1127, 0.8378, 0.7201], ["N", 0.9894, 0.2656, 0.7824], ["N", 0.4862, 0.9289, 0.9626], ["B", 0.2676, 0.4654, 0.6173], ["Al", 0.3396, 0.2779, 0.6336], ["B", 0.4454, 0.7719, 0.8407], ["B", 0.0388, 0.393, 0.6187], ["N", 0.8085, 0.1755, 0.9559], ["N", 0.2691, 0.5647, 0.7292], ["N", 0.9097, 0.367, 0.875], ["N", 0.869, 0.1664, 0.9061], ["B", 0.0009, 0.3838, 0.7957], ["B", 0.1669, 0.9776, 0.9602], ["N", 0.1596, 0.157, 0.6456], ["N", 0.8852, 0.7819, 0.9152], ["N", 0.9728, 0.4514, 0.6038], ["B", 0.8699, 0.348, 0.6585], ["N", 0.8112, 0.5586, 0.9409], ["N", 0.2226, 0.4695, 0.6788], ["N", 0.3524, 0.9044, 0.9085], ["N", 0.3964, 0.8436, 0.6203], ["B", 0.6946, 0.4301, 0.7132], ["B", 0.6896, 0.4629, 0.9561], ["N", 0.1391, 0.3594, 0.6068], ["N", 0.0347, 0.9043, 0.7265], ["N", 0.3667, 0.382, 0.8337], ["N", 0.7743, 0.8253, 0.6216], ["B", 0.8279, 0.5573, 0.7404], ["B", 0.994, 0.17, 0.8008], ["B", 0.0025, 0.6281, 0.6617], ["B", 0.3236, 0.6327, 0.7999], ["B", 0.2227, 0.9666, 0.7976], ["B", 0.1808, 0.5619, 0.9387], ["B", 0.4115, 0.9851, 0.6687], ["N", 0.2821, 0.5044, 0.8125], ["N", 0.3107, 0.0879, 0.9601], ["B", 0.8407, 0.8603, 0.864], ["N", 0.3925, 0.768, 0.8133], ["B", 0.9902, 0.2057, 0.7094], ["N", 0.8957, 0.5709, 0.895], ["Al", 0.8989, 0.1965, 0.7506], ["B", 0.3889, 0.5245, 0.8324], ["N", 0.0343, 0.5109, 0.7797], ["N", 0.8824, 0.4966, 0.6556], ["B", 0.9145, 0.5262, 0.78], ["N", 0.8018, 0.2784, 0.6854], ["B", 0.1717, 0.5423, 0.657], ["B", 0.0273, 0.7714, 0.6224], ["N", 0.0185, 0.9929, 0.6079], ["N", 0.7411, 0.8425, 0.8429], ["B", 0.4292, 0.8194, 0.7854], ["B", 0.8724, 0.9078, 0.9121], ["N", 0.3417, 0.6778, 0.7712], ["B", 0.9055, 0.9166, 0.9552], ["N", 0.486, 0.6584, 0.8437], ["N", 0.8134, 0.7617, 0.963], ["B", 0.7702, 0.6914, 0.62], ["N", 0.8511, 0.976, 0.9357], ["N", 0.8884, 0.0287, 0.8051], ["B", 0.8734, 0.2984, 0.9011], ["B", 0.669, 0.2184, 0.6198], ["N", 0.5671, 0.886, 0.7224], ["B", 0.8994, 0.4927, 0.8722], ["B", 0.9445, 0.7242, 0.8931], ["B", 0.5353, 0.9672, 0.6212], ["B", 0.0339, 0.1386, 0.6574], ["B", 0.8066, 0.9366, 0.8219], ["N", 0.1639, 0.8367, 0.9626], ["N", 0.4969, 0.5926, 0.7477], ["N", 0.1611, 0.6717, 0.9256], ["N", 0.961, 0.0977, 0.7291], ["Al", 0.8597, 0.5004, 0.62], ["N", 0.1413, 0.0918, 0.8559], ["N", 0.1399, 0.6427, 0.6704], ["N", 0.5199, 0.7083, 0.6235], ["Al", 0.1651, 0.617, 0.7529], ["N", 0.956, 0.3799, 0.8255], ["B", 0.6075, 0.4152, 0.6298], ["N", 0.446, 0.2601, 0.8709], ["B", 0.7714, 0.2844, 0.9479], ["N", 0.7767, 0.2223, 0.6368], ["N", 0.3372, 0.3331, 0.911], ["N", 0.6712, 0.5893, 0.8458], ["N", 0.3947, 0.4567, 0.6125], ["N", 0.9012, 0.0674, 0.6422], ["Al", 0.083, 0.9264, 0.8694], ["N", 0.5564, 0.0911, 0.608], ["N", 0.6556, 0.9631, 0.6309], ["B", 0.6632, 0.3239, 0.7994], ["B", 0.0508, 0.7646, 0.7645], ["B", 0.5925, 0.5694, 0.739], ["N", 0.2857, 0.1524, 0.6064], ["N", 0.3946, 0.856, 0.6822], ["B", 0.2443, 0.5084, 0.7049], ["B", 0.6101, 0.0929, 0.7725], ["N", 0.3288, 0.0811, 0.8114], ["N", 0.8017, 0.4397, 0.7985], ["N", 0.1326, 0.7571, 0.7414], ["B", 0.6505, 0.8329, 0.6272], ["N", 0.2204, 0.4671, 0.9321], ["B", 0.5184, 0.578, 0.6225], ["B", 0.8425, 0.6991, 0.9386], ["N", 0.1061, 0.8159, 0.8926], ["B", 0.5355, 0.8407, 0.9598], ["B", 0.0724, 0.1621, 0.8451], ["N", 0.5067, 0.3388, 0.6503], ["B", 0.848, 0.4949, 0.9192], ["N", 0.58, 0.1893, 0.7848]]}, "definitions": "The barrier for holes is the channel's valence edge less the insulator's, and that for electrons is the insulator's conduction edge less the channel's. By our own rule, the glass's valence edge passes over one filled level for every 20 anions, which in oxides usually puts it 0.2 to 0.7 eV under the highest, and with nitrogen can put it further. Its conduction edge passes over up to as many empty levels that are spread over fewer than ten atoms.", "notes_on_the_results": {"why_null": "Most of this design's stacks have no gap, so charge can cross their interfaces and pin the line-up. The mean barriers are left null, as are those of each stack with no gap."}, "run_times": ["r²SCAN and HSE06 on the channel's crystal (4 atoms): 11 s on 16 vCPUs (Intel Xeon).", "melt, quench and vibrations of the glass with PET-MAD, 6 runs (154 atoms): 3,188 to 6,088 s each on 4 vCPUs (AMD EPYC).", "r²SCAN relaxation of the glass in the DFT code, 5 runs (154 atoms): 129 to 346 s each on 16 vCPUs (AMD EPYC, Intel Xeon).", "levels of the glass in the DFT code, once with HSE06 and twice with dielectric-dependent PBE0, 5 runs (154 atoms): 174 to 491 s each on 16 vCPUs (AMD EPYC, Intel Xeon).", "r²SCAN relaxation of the glass in the DFT code, with no result: 272 s on 16 vCPUs (AMD EPYC).", "melt and quench of the insulator on the channel with PET-MAD, 10 runs (340 atoms): 1,468 to 4,563 s each on 16 vCPUs (AMD EPYC, Intel Xeon).", "r²SCAN relaxation of the stack in the DFT code, 10 runs (430 atoms): 308 to 1,244 s each on 16 vCPUs (AMD EPYC, Intel Xeon)."]}